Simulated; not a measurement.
{"material": "amorphous Hf₀.₉Ti₀.₁O₂ on monolayer WSe₂", "family": "amorphous insulators on monolayer channels", "design": {"channel": "WSe2", "host": "Hf", "guest": "Ti", "share": 0.1, "nitrogen": 0}, "what": "one periodic stack of amorphous Hf₀.₉Ti₀.₁O₂ and monolayer WSe₂, with two interfaces", "formula": "Hf36Ti4W12H8O84Se24", "method": "A stack is periodic, with one perfect trigonal prismatic sheet of 12 formula units between the two faces of a film of the insulator. The film was melted and quenched alone by the learned potential PET-MAD, with every mass set to 25 u, and four hydrogens on each face, which extra anions balance (two H₂O in an oxide). Restraints kept it within 21 Å, the anions apart, and each hydrogen on an anion near its face. That potential, with D3's dispersion, laid the sheet on the film and set the stack's height. Then r²SCAN+rVV10 relaxed its atoms for up to about eight steps at Γ, and r²SCAN at one other k-point lined up the sheet and the film's middle by the potentials at their atoms. The insulator's edges are medians over 6 cells of the glass alone, which PET-MAD quenched and r²SCAN relaxed. They are from PBE0 with 1/ε∞ of exact exchange, in one snapshot of PET-MAD's zero-point and 300 K vibrations. The sheet is cut from the 2H crystal, as r²SCAN+rVV10 relaxes that. Its edges are the free sheet's in HSE06, each moved as spin–orbit coupling moves r²SCAN's. The code is our DFT code, but for the crystal, the spin–orbit shifts and the glass's ε∞, which are VASP's.", "check_against_measurements": {"summary": "This method failed its check, against 20 barriers for holes by photoemission on MoS₂ and WS₂ of one or more layers. A change of insulator was 1.31 eV off (root mean square), where 0.5 was allowed and predicting no change gives 1.28. The values were 1.0 eV off, and the worst, one each of TiO₂ and ZnO, 2.5 eV. Three changes of channel on silica were 0.95 eV off, against 0.57. Six conduction edges by internal photoemission were from 0.4 eV too low to 1.4 eV too high. These figures are from before hydrogen was tethered to the anions in the melt. The channel's gap, which the barrier for electrons subtracts, is unchecked, as are the density, the permittivity and the bonds.", "properties": {}}, "caveats": ["The barriers rest on the dipoles of the film's faces, which the potential and the assumed amount of hydrogen set, and the standard errors leave that out. The potential feels no long-range field, and nothing keeps a film unpolarised. So a stack's barriers are for the film's middle, between faces whose own can differ by 2 eV. An insulator that is grown on a sheet may meet it quite differently, and its screening of the sheet's gap isn't included.", "A stack has a gap if r²SCAN gives it over 0.3 eV at its one k-point. The others are averaged in, and the mean is unsound if they are the majority.", "By our own rule, a cell is partly crystallised if its cations' strongest Bragg peak is over half a perfect crystal's. Glassy ones have 0.15 to 0.4 of it, and some lie between.", "The hybrid's gaps of these glasses can miss those of real films by about 2 eV either way. Silica's is 9.9 eV against a measured 8.9 (Afanas'ev and Stesmans, 2000).", "The quick quench leaves defects in some films, such as molecules of water, or silicon with under four anions."], "this_stack": {"electron_barrier_ev": 1.109, "hole_barrier_ev": 2.954, "r2scan_gap_at_one_k_point_ev": 2.039}, "mean_of_all_stacks": {"electron_barrier_ev": 1.17, "hole_barrier_ev": 2.893, "percent_with_a_gap": 100.0}, "partly_crystallised": false, "strongest_bragg_peak_of_the_cations": 0.435, "closest_pair_across_without_hydrogen": {"atoms": "Se–O", "angstrom": 3.02}, "hydrogens_on_no_anion": 0, "oxygens_with_two_or_more_hydrogens": 1, "quench_ps": 14.7, "structure_from_learned_potential": {"lattice_angstrom": [[11.424, 0.0, 0.0], [-5.712, 9.894, 0.0], [0.0, 0.0, 24.663]], "sites_fractional": [["W", 0.1952, 0.6757, 0.07], ["Se", 0.8642, 0.3432, 0.0025], ["Se", 0.8608, 0.3412, 0.1371], ["W", 0.3625, 0.0078, 0.0694], ["Se", 0.0287, 0.6759, 0.0026], ["Se", 0.0283, 0.6755, 0.1375], ["W", 0.1951, 0.1767, 0.0704], ["Se", 0.8624, 0.842, 0.0024], ["Se", 0.8613, 0.8421, 0.1374], ["W", 0.3621, 0.5091, 0.0699], ["Se", 0.0286, 0.1755, 0.0027], ["Se", 0.0276, 0.1748, 0.1375], ["W", 0.5284, 0.8417, 0.0695], ["Se", 0.1948, 0.5086, 0.0027], ["Se", 0.1952, 0.5089, 0.1373], ["W", 0.5289, 0.3431, 0.0691], ["Se", 0.1955, 0.01, 0.0039], ["Se", 0.1964, 0.0093, 0.1372], ["W", 0.6948, 0.6757, 0.0698], ["Se", 0.361, 0.342, 0.0024], ["Se", 0.3632, 0.3426, 0.1371], ["W", 0.8611, 0.0083, 0.0698], ["Se", 0.5284, 0.6752, 0.0021], ["Se", 0.5284, 0.6757, 0.1374], ["W", 0.697, 0.175, 0.0686], ["Se", 0.3614, 0.8412, 0.002], ["Se", 0.3622, 0.8424, 0.1372], ["W", 0.8621, 0.5089, 0.0699], ["Se", 0.529, 0.1753, 0.0016], ["Se", 0.5311, 0.1757, 0.1346], ["W", 0.0279, 0.8417, 0.0703], ["Se", 0.6961, 0.5094, 0.0021], ["Se", 0.6945, 0.5083, 0.137], ["W", 0.0286, 0.3418, 0.0703], ["Se", 0.6954, 0.0076, 0.0015], ["Se", 0.6946, 0.009, 0.1369], ["O", 0.8191, 0.9652, 0.5135], ["O", 0.4467, 0.2046, 0.2447], ["O", 0.5872, 0.739, 0.4868], ["O", 0.3259, 0.0671, 0.573], ["Hf", 0.9562, 0.5651, 0.7566], ["O", 0.9929, 0.9815, 0.7719], ["O", 0.8749, 0.6213, 0.6948], ["O", 0.0261, 0.8444, 0.3637], ["Hf", 0.645, 0.0147, 0.3576], ["Hf", 0.7338, 0.2491, 0.8071], ["Hf", 0.311, 0.5795, 0.6168], ["O", 0.5264, 0.6936, 0.6026], ["Hf", 0.1132, 0.019, 0.7024], ["Hf", 0.1896, 0.3145, 0.5013], ["O", 0.6534, 0.4967, 0.5285], ["O", 0.3888, 0.3302, 0.5359], ["O", 0.1152, 0.4017, 0.6343], ["O", 0.3536, 0.5953, 0.6998], ["O", 0.6596, 0.9375, 0.7047], ["O", 0.791, 0.3252, 0.88], ["O", 0.0372, 0.1311, 0.3351], ["O", 0.3182, 0.1085, 0.672], ["O", 0.0923, 0.8898, 0.8866], ["O", 0.6558, 0.066, 0.5255], ["O", 0.5596, 0.5191, 0.4291], ["Hf", 0.2192, 0.2996, 0.3274], ["Hf", 0.3121, 0.2239, 0.608], ["O", 0.4201, 0.1588, 0.4215], ["O", 0.5353, 0.2045, 0.5128], ["O", 0.1377, 0.7369, 0.7819], ["O", 0.1607, 0.8141, 0.5684], ["Hf", 0.3232, 0.9361, 0.6352], ["Ti", 0.7016, 0.1094, 0.6744], ["O", 0.7065, 0.4003, 0.4437], ["O", 0.893, 0.6964, 0.7978], ["O", 0.9158, 0.5664, 0.5764], ["Hf", 0.7099, 0.5913, 0.7554], ["O", 0.7981, 0.9847, 0.3929], ["Hf", 0.611, 0.868, 0.5442], ["O", 0.5324, 0.1574, 0.8174], ["Hf", 0.2169, 0.9843, 0.3912], ["Hf", 0.8874, 0.9269, 0.4476], ["O", 0.8341, 0.3885, 0.2855], ["O", 0.1026, 0.56, 0.7099], ["Hf", 0.4349, 0.1305, 0.75], ["Hf", 0.0807, 0.5199, 0.4037], ["Hf", 0.0504, 0.3526, 0.7127], ["O", 0.6291, 0.4048, 0.3481], ["Hf", 0.9849, 0.4106, 0.5784], ["O", 0.4545, 0.3132, 0.7392], ["O", 0.5467, 0.0623, 0.6258], ["O", 0.7381, 0.946, 0.6096], ["O", 0.3008, 0.8967, 0.3556], ["O", 0.2644, 0.1423, 0.3409], ["Hf", 0.9499, 0.7276, 0.6215], ["O", 0.2765, 0.6448, 0.4398], ["O", 0.5201, 0.5521, 0.7892], ["O", 0.3239, 0.7599, 0.643], ["Hf", 0.365, 0.761, 0.3577], ["O", 0.9161, 0.5421, 0.3731], ["O", 0.5005, 0.9007, 0.4152], ["O", 0.1665, 0.5906, 0.5703], ["Hf", 0.2219, 0.7232, 0.51], ["O", 0.7738, 0.0916, 0.8093], ["O", 0.7562, 0.6877, 0.6089], ["O", 0.3253, 0.5138, 0.5282], ["O", 0.7331, 0.7841, 0.747], ["O", 0.91, 0.3329, 0.4193], ["O", 0.8216, 0.1869, 0.333], ["Hf", 0.8332, 0.5388, 0.4957], ["O", 0.3702, 0.4199, 0.6352], ["Ti", 0.8839, 0.6865, 0.3771], ["O", 0.5464, 0.3295, 0.6168], ["O", 0.2305, 0.0253, 0.771], ["O", 0.9324, 0.1997, 0.5661], ["O", 0.8121, 0.3431, 0.5272], ["O", 0.1193, 0.8621, 0.6678], ["O", 0.3123, 0.3605, 0.4394], ["O", 0.1845, 0.3323, 0.2535], ["Hf", 0.8216, 0.9961, 0.7577], ["O", 0.1788, 0.6161, 0.3387], ["Hf", 0.2921, 0.7302, 0.7301], ["O", 0.9307, 0.374, 0.7695], ["O", 0.7394, 0.6758, 0.3405], ["O", 0.0873, 0.9901, 0.4531], ["Hf", 0.4277, 0.5878, 0.4541], ["O", 0.1951, 0.3307, 0.7429], ["Hf", 0.0725, 0.8656, 0.8098], ["O", 0.4554, 0.6276, 0.371], ["Hf", 0.3923, 0.4413, 0.7239], ["O", 0.5223, 0.8691, 0.3095], ["O", 0.8029, 0.2803, 0.6313], ["O", 0.4252, 0.8535, 0.5266], ["Hf", 0.6383, 0.2366, 0.582], ["O", 0.9941, 0.1598, 0.4523], ["O", 0.4078, 0.7356, 0.7917], ["O", 0.1454, 0.1445, 0.5463], ["Hf", 0.4998, 0.3356, 0.469], ["O", 0.3744, 0.9336, 0.7164], ["O", 0.8917, 0.1557, 0.7026], ["Hf", 0.5716, 0.5157, 0.5983], ["O", 0.0567, 0.3852, 0.5034], ["Hf", 0.4648, 0.2333, 0.3225], ["O", 0.1204, 0.1473, 0.645], ["O", 0.8538, 0.7174, 0.4502], ["O", 0.1199, 0.3685, 0.3733], ["O", 0.2681, 0.9163, 0.4695], ["O", 0.6798, 0.1479, 0.429], ["O", 0.982, 0.8869, 0.5652], ["Hf", 0.1612, 0.9701, 0.5259], ["O", 0.587, 0.1567, 0.335], ["Hf", 0.6926, 0.789, 0.6654], ["O", 0.7478, 0.4428, 0.7776], ["Ti", 0.5656, 0.5442, 0.3559], ["O", 0.64, 0.1742, 0.7243], ["O", 0.9091, 0.915, 0.6661], ["Hf", 0.848, 0.1985, 0.4888], ["O", 0.4243, 0.4009, 0.3161], ["Hf", 0.7503, 0.325, 0.3741], ["Hf", 0.4944, 0.0327, 0.4705], ["Ti", 0.9538, 0.1891, 0.3765], ["O", 0.5975, 0.5709, 0.6849], ["Hf", 0.9448, 0.0387, 0.5935], ["O", 0.0381, 0.6172, 0.4706], ["H", 0.9172, 0.4744, 0.2852], ["H", 0.2554, 0.3952, 0.2302], ["H", 0.8576, 0.3193, 0.2778], ["H", 0.47, 0.1423, 0.2287], ["H", 0.7536, 0.3712, 0.8997], ["H", 0.154, 0.952, 0.913], ["H", 0.5113, 0.632, 0.7959], ["H", 0.4304, 0.8012, 0.82]]}, "structure_after_r2scan": {"lattice_angstrom": [[11.424, 0.0, 0.0], [-5.712, 9.894, 0.0], [0.0, 0.0, 24.663]], "sites_fractional": [["W", 0.2472, 0.6834, 0.0648], ["Se", 0.916, 0.3506, 0.9968], ["Se", 0.9145, 0.3495, 0.1326], ["W", 0.4143, 0.0155, 0.0645], ["Se", 0.0802, 0.683, 0.997], ["Se", 0.0803, 0.6829, 0.1326], ["W", 0.2476, 0.1846, 0.0649], ["Se", 0.9131, 0.8492, 0.9972], ["Se", 0.9135, 0.8495, 0.1327], ["W", 0.4141, 0.5172, 0.0641], ["Se", 0.0804, 0.183, 0.997], ["Se", 0.0803, 0.1827, 0.1326], ["W", 0.5806, 0.8502, 0.0644], ["Se", 0.2468, 0.5167, 0.9968], ["Se", 0.2479, 0.5168, 0.1324], ["W", 0.5799, 0.3501, 0.0644], ["Se", 0.2479, 0.0174, 0.9981], ["Se", 0.2475, 0.0168, 0.1322], ["W", 0.7471, 0.6831, 0.0648], ["Se", 0.4136, 0.3502, 0.9965], ["Se", 0.4139, 0.352, 0.1321], ["W", 0.9138, 0.016, 0.0648], ["Se", 0.5812, 0.6837, 0.9967], ["Se", 0.5803, 0.6835, 0.1323], ["W", 0.7497, 0.1835, 0.064], ["Se", 0.4135, 0.8492, 0.9966], ["Se", 0.4142, 0.8498, 0.1325], ["W", 0.9141, 0.5159, 0.0649], ["Se", 0.5813, 0.1831, 0.9967], ["Se", 0.5832, 0.1829, 0.1305], ["W", 0.0797, 0.8492, 0.0649], ["Se", 0.7474, 0.5164, 0.9971], ["Se", 0.7466, 0.5158, 0.1325], ["W", 0.0809, 0.3498, 0.0648], ["Se", 0.748, 0.0163, 0.9964], ["Se", 0.7474, 0.0164, 0.1323], ["O", 0.8155, 0.935, 0.512], ["O", 0.4431, 0.2165, 0.2323], ["O", 0.5628, 0.7027, 0.4918], ["O", 0.3157, 0.0712, 0.5745], ["Hf", 0.9419, 0.5661, 0.7581], ["O", 0.9774, 0.98, 0.7717], ["O", 0.8575, 0.6205, 0.6962], ["O", 0.0037, 0.8536, 0.3726], ["Hf", 0.6217, 0.0128, 0.3578], ["Hf", 0.7193, 0.2501, 0.8077], ["Hf", 0.2957, 0.5783, 0.6191], ["O", 0.5106, 0.6876, 0.6038], ["Hf", 0.098, 0.0161, 0.7028], ["Hf", 0.1512, 0.3026, 0.5022], ["O", 0.6484, 0.4649, 0.54], ["O", 0.3892, 0.3383, 0.5384], ["O", 0.0997, 0.3984, 0.6351], ["O", 0.3377, 0.5968, 0.7019], ["O", 0.6483, 0.9415, 0.7022], ["O", 0.7812, 0.3294, 0.8793], ["O", 0.0305, 0.1143, 0.3546], ["O", 0.3029, 0.108, 0.6732], ["O", 0.0829, 0.8931, 0.8875], ["O", 0.6509, 0.0402, 0.5149], ["O", 0.5211, 0.4861, 0.4315], ["Hf", 0.2077, 0.2904, 0.3412], ["Hf", 0.2982, 0.2264, 0.61], ["O", 0.3943, 0.143, 0.4364], ["O", 0.5374, 0.1921, 0.5209], ["O", 0.1234, 0.7391, 0.7823], ["O", 0.158, 0.816, 0.5713], ["Hf", 0.3135, 0.9389, 0.6356], ["Ti", 0.687, 0.1134, 0.6737], ["O", 0.6945, 0.4009, 0.445], ["O", 0.878, 0.6971, 0.7985], ["O", 0.9071, 0.5667, 0.5783], ["Hf", 0.6954, 0.5915, 0.7563], ["O", 0.7734, 0.9884, 0.3957], ["Hf", 0.6063, 0.8538, 0.5405], ["O", 0.5186, 0.1589, 0.818], ["Hf", 0.2097, 0.9871, 0.3948], ["Hf", 0.8906, 0.9385, 0.4408], ["O", 0.8316, 0.3946, 0.2879], ["O", 0.0871, 0.5618, 0.7101], ["Hf", 0.4191, 0.1314, 0.7513], ["Hf", 0.0622, 0.5135, 0.4069], ["Hf", 0.0346, 0.3529, 0.7131], ["O", 0.6188, 0.4081, 0.3446], ["Hf", 0.9748, 0.4114, 0.5781], ["O", 0.4358, 0.3135, 0.7413], ["O", 0.5425, 0.0811, 0.6241], ["O", 0.7265, 0.9414, 0.6069], ["O", 0.2759, 0.8829, 0.3612], ["O", 0.2726, 0.1429, 0.3421], ["Hf", 0.9363, 0.7252, 0.6237], ["O", 0.2606, 0.638, 0.4421], ["O", 0.5062, 0.5546, 0.7907], ["O", 0.314, 0.7629, 0.6447], ["Hf", 0.3465, 0.7516, 0.3609], ["O", 0.9009, 0.5423, 0.3768], ["O", 0.4827, 0.8948, 0.4167], ["O", 0.1526, 0.59, 0.5734], ["Hf", 0.2114, 0.7203, 0.512], ["O", 0.7572, 0.0908, 0.8082], ["O", 0.742, 0.6852, 0.608], ["O", 0.2962, 0.4978, 0.5314], ["O", 0.717, 0.785, 0.7468], ["O", 0.8859, 0.3255, 0.4173], ["O", 0.7992, 0.1793, 0.33], ["Hf", 0.8254, 0.5414, 0.4966], ["O", 0.3517, 0.4205, 0.6378], ["Ti", 0.8691, 0.6861, 0.3808], ["O", 0.5236, 0.3338, 0.6266], ["O", 0.2155, 0.0237, 0.7716], ["O", 0.9292, 0.2001, 0.5603], ["O", 0.8014, 0.344, 0.5285], ["O", 0.1066, 0.8592, 0.6696], ["O", 0.2614, 0.3521, 0.4361], ["O", 0.1618, 0.2995, 0.2661], ["Hf", 0.8074, 0.9973, 0.7571], ["O", 0.1594, 0.6101, 0.3422], ["Hf", 0.2773, 0.7332, 0.7311], ["O", 0.9148, 0.3742, 0.7696], ["O", 0.721, 0.6774, 0.3491], ["O", 0.0875, 0.0044, 0.4566], ["Hf", 0.3975, 0.5652, 0.4573], ["O", 0.179, 0.3331, 0.7444], ["Hf", 0.058, 0.8668, 0.8112], ["O", 0.4384, 0.6203, 0.3755], ["Hf", 0.3762, 0.4432, 0.7263], ["O", 0.4999, 0.8621, 0.3117], ["O", 0.7988, 0.289, 0.6326], ["O", 0.4159, 0.8422, 0.5286], ["Hf", 0.6374, 0.273, 0.5884], ["O", 0.9692, 0.1583, 0.4542], ["O", 0.3897, 0.7339, 0.7936], ["O", 0.1371, 0.145, 0.5479], ["Hf", 0.4974, 0.3204, 0.4768], ["O", 0.3639, 0.9371, 0.717], ["O", 0.8796, 0.1567, 0.7023], ["Hf", 0.553, 0.5163, 0.5995], ["O", 0.0393, 0.394, 0.499], ["Hf", 0.4589, 0.2453, 0.3092], ["O", 0.1044, 0.1446, 0.6457], ["O", 0.8406, 0.7104, 0.4543], ["O", 0.0886, 0.3616, 0.3692], ["O", 0.2515, 0.9038, 0.4728], ["O", 0.6528, 0.1491, 0.4271], ["O", 0.9797, 0.8868, 0.5705], ["Hf", 0.1533, 0.9693, 0.5282], ["O", 0.5631, 0.1573, 0.3333], ["Hf", 0.679, 0.7885, 0.6653], ["O", 0.7321, 0.4428, 0.7783], ["Ti", 0.5464, 0.5384, 0.3601], ["O", 0.6266, 0.1785, 0.724], ["O", 0.8938, 0.9125, 0.6664], ["Hf", 0.8236, 0.201, 0.4863], ["O", 0.4083, 0.4021, 0.3177], ["Hf", 0.7296, 0.3236, 0.3726], ["Hf", 0.4779, 0.0198, 0.4743], ["Ti", 0.9305, 0.1867, 0.3756], ["O", 0.5829, 0.5717, 0.6854], ["Hf", 0.9321, 0.0336, 0.5921], ["O", 0.0256, 0.6163, 0.4734], ["H", 0.9151, 0.4808, 0.2883], ["H", 0.2232, 0.3497, 0.2373], ["H", 0.8536, 0.3259, 0.2774], ["H", 0.4918, 0.1858, 0.2099], ["H", 0.7464, 0.371, 0.9032], ["H", 0.1525, 0.9519, 0.9125], ["H", 0.4966, 0.6335, 0.7986], ["H", 0.4069, 0.7923, 0.8243]]}, "definitions": "The barrier for holes is the channel's valence edge less the insulator's, and that for electrons is the insulator's conduction edge less the channel's. By our own rule, the glass's valence edge passes over one filled level for every 20 anions, which in oxides usually puts it 0.2 to 0.7 eV under the highest, and with nitrogen can put it further. Its conduction edge passes over up to as many empty levels that are spread over fewer than ten atoms.", "run_times": ["r²SCAN and HSE06 on the channel in our DFT code, 2 runs (3 to 12 atoms): 24 to 45 s each on 16 vCPUs (AMD EPYC, Intel Xeon).", "melt, quench and vibrations of the glass with PET-MAD, 6 runs (99 atoms): 1,401 to 1,451 s each on 4 vCPUs (AMD EPYC).", "r²SCAN relaxation of the glass in our DFT code, 6 runs (99 atoms): 182 to 562 s each on 16 vCPUs (AMD EPYC).", "levels of the glass in our DFT code, once with HSE06 and twice with dielectric-dependent PBE0, 6 runs (99 atoms): 435 to 839 s each on 16 vCPUs (AMD EPYC, Intel Xeon).", "melt and quench of the film with PET-MAD, 16 runs (132 atoms): 1,565 to 3,953 s each on 4 vCPUs (AMD EPYC).", "relaxation of the sheet on the film with PET-MAD and D3, 16 runs (168 atoms): 408 to 950 s each on 4 vCPUs (AMD EPYC).", "r²SCAN+rVV10 relaxation of the stack in our DFT code, 16 runs (168 atoms): 95 to 374 s each on 16 vCPUs (AMD EPYC, Intel Xeon)."]}